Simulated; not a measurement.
{"formula": "TiRhAu", "space_group": "Cmcm", "property": "electric field gradients and quadrupole couplings", "method": {"name": "r²SCAN", "program": "dft", "known_error": "These runs use's own PAW data, which differ from the ground state's."}, "notes": ["The gradients are for atoms at rest. Vzz is the tensor's principal value of largest size. A coupling is the size of eQVzz/h, for the isotope's tabulated quadrupole moment Q (Stone, IAEA, INDC(NDS)-0833, 2021).", "Spin–orbit coupling is left out, which can move the gradients at and beside Au. In our tests it moved some heavy elements' by next to nothing, and Bi's in Bi₂Se₃ by over half."], "caution": "Some of these results are doubtful; see the notes after them.", "structure": {"cell": {"a": 3.835, "b": 11.97, "c": 4.112}, "sites": [["Ti", "4c", 0, 0.1126, 0.25], ["Rh", "4c", 0, 0.7488, 0.25], ["Au", "4c", 0, 0.4223, 0.25]], "relaxed_in": "r²SCAN", "starting_structure": "a calculated one from the Alexandria database"}, "values": {"sites": {"Ti": {"Vzz_1e21_V_per_m2": 0.3, "asymmetry": 0.38, "isotope": "49Ti", "quadrupole_coupling_size_MHz": 1.77, "highest_NQR_line_MHz": 0.373}, "Rh": {"Vzz_1e21_V_per_m2": -1.93, "asymmetry": 0.59}, "Au": {"Vzz_1e21_V_per_m2": 12.3, "asymmetry": 0.83, "Vzz_axis": "along a", "isotope": "197Au", "quadrupole_coupling_size_MHz": 163, "highest_NQR_line_MHz": 90.4}}}, "ground_state": {"method": "r²SCAN", "program": "dft", "energy_above_hull_meV_per_atom": 42, "magnetic_order": "none"}, "notes_on_the_results": {"notes": ["By Löwdin's projections in the DFT code, Au's d orbitals hold 9.60 electrons, and dxy + dx²−y² − (dxz + dyz)/2 − dz² is 0.00, with z along the axis of Vzz. These counts move charge from anions to cations, so they compare only between sites with like neighbours, and to about 0.03 electron. A positive imbalance makes Vzz more positive, but uneven p orbitals, which aren't counted, often outweigh it.", "The gradient at Au is less sure than the known error says. Those of linear gold(I) were 11 to 38% too small, and those of square-planar gold(III) up to 1.9 mm/s off, most of all where the measured one is near zero.", "At Ti and Rh, a coarser mesh of k-points may change the gradient by up to a quarter, or by 0.04 × 10²¹ V/m² where it is small.", "Where the asymmetry is near 1, Vzz's sign and axis say little."]}, "run_times": {"this_property": ["r²SCAN single point with electric field gradients (6 atoms, 4,200 k-points): 54 s on 4 vCPUs (Intel Xeon).", "r²SCAN single point with electric field gradients on a coarser k-mesh as a check (6 atoms, 1,944 k-points): 81 s on 4 vCPUs (Intel Xeon).", "r²SCAN single point (6 atoms, 900 k-points): 44 s on 4 vCPUs (Intel Xeon).", "Together these used 12 vCPU-minutes."]}}